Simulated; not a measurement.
{"formula": "SrCuTeF", "space_group": "P4/nmm", "property": "elastic stiffness", "method": {"name": "r²SCAN, from the stresses under small strains with the atoms relaxed, at 0 K", "program": "dft", "known_error": "In our tests of r²SCAN on semiconductors and insulators without moments, the bulk modulus was typically 6% from the measured one (167 crystals), and the shear modulus 4%, mostly too high (57)."}, "notes": ["The values leave out spin–orbit coupling.", "The remaining notes are on the crystal's structure and ground state.", "r²SCAN puts Cu's and Ag's filled d levels too high, so such a compound's gap is typically 0.6 to 1.1 eV too narrow, and can close.", "With spin–orbit coupling a gap in r²SCAN is usually too narrow, so it needn't be nearer the real one than the gap without."], "caution": "Some of these results are doubtful; see the notes after them.", "structure": {"origin_choice": 2, "cell": {"a": 4.24, "c": 9.206}, "sites": [["Sr", "2c", 0.25, 0.25, 0.3542], ["Cu", "2a", 0.75, 0.25, 0], ["Te", "2c", 0.25, 0.25, 0.8262], ["F", "2b", 0.75, 0.25, 0.5]], "relaxed_in": "r²SCAN", "starting_structure": "a calculated one from the Materials Project"}, "values": {"bulk_modulus_GPa": null, "shear_modulus_GPa": null, "young_modulus_GPa": null, "poisson_ratio": null, "elastically_stable": null, "elastic_constants_GPa": null, "density_g_per_cm3": 5.98}, "ground_state": {"method": "r²SCAN", "program": "dft", "energy_above_hull_meV_per_atom": 11, "magnetic_order": "none"}, "notes_on_the_results": {"notes": ["A strain of about 1% moves atoms by up to 0.18 Å, too far for the stresses to be taken as linear in it, so there are no reliable elastic constants. The crystal is very soft along that motion, or unstable. Atoms of the site Cu move furthest, one of them roughly along a, under the strain ε₂ = +1%, ε₅ = −1.5% (x along a and y in the plane of a and b).", "A linear fit to the stresses all the same gives, in GPa, C₁₁ = 116, C₁₂ = 26.3, C₁₃ = 43.0, C₃₃ = 67.3, C₄₄ = −25.6, C₆₆ = 18.6 (atoms relaxed under strains of about 1%, x along a and y in the plane of a and b). By those the crystal would be mechanically unstable. These numbers may be far off, and don't count as results."]}, "run_times": {"this_property": ["r²SCAN relaxation in a fixed cell for the elastic constants, 4 runs (8 atoms, 100 k-points): from 16 s (3 steps) to 27 s (6 steps) on 4 vCPUs (AMD EPYC), summing to 83 s."]}}